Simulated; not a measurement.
{"formula": "FrNaCdS2", "space_group": "I-4m2", "property": "orbital make-up of the electronic states", "method": {"name": "r²SCAN+rVV10, with Löwdin's projections of the states", "program": "our DFT code", "known_error": "In our tests on 61 crystals, our DFT code and VASP agreed within 0.05 eV on a centre and 1 point on a share nine times in ten, but another choice of orbitals often changes a share by 10 to 60% of itself, and typically moves a centre by 0.1 eV, or by 0.3 for an early metal's d and 0.7 for a metal's p."}, "notes": ["Our DFT code projects the states on free atoms' orbitals, made orthogonal by Löwdin's method, and our own script averages over energy, so counts and shares are approximate.", "A shell's centre is the mean energy of the middle 80% of its filled states, over all its element's atoms, and its marks are the means around their 10% and 90% points. Its count includes its share of the bonds, so a formally empty shell has one too.", "In our tests against measurement (in arXiv:1505.05245 and arXiv:2007.11150), r²SCAN put the d states of Zn and Cd 1.6 to 3.2 eV too high.", "Energies are from the valence-band top, and states are counted down to −17 eV. A shell may have gaps between its marks, so its centre is a mean and needn't be a level. Weight in a distant band can pull a mark far out, and the centre too.", "The shares of the highest filled and the lowest empty state are means over any states that are degenerate with them. Those within 0.3 eV can differ, since a flatter band nearby can outweigh that state.", "The values leave out spin–orbit coupling.", "The remaining notes are on the crystal's structure and ground state.", "Nearly all the compounds of Fr from which the hull is built are copies of like elements' compounds, so a missing competing phase is likelier than usual.", "The gap in r²SCAN+rVV10 is typically 20 to 30% too narrow, by our tests."], "caution": "Some of these results are doubtful; see the notes after them.", "values": {"filled_shells": {"Cd 4d": {"electrons_per_atom": 10.0, "centre_eV": -7.6, "lower_mark_eV": -7.8, "upper_mark_eV": -7.3}, "S 3p": {"electrons_per_atom": 5.3, "centre_eV": -1.14, "lower_mark_eV": -3.0, "upper_mark_eV": -0.3}}, "shares_within_0.3_eV_of_the_valence_band_top_percent": {"S 3p": 95, "Cd 4d": 2, "the rest": 3}, "shares_within_0.3_eV_of_the_conduction_band_bottom_percent": {"S 3p": 19, "the rest": 81}, "shares_of_the_highest_filled_state_percent": {"S 3p": 95, "Cd 4d": 3, "the rest": 2}, "shares_of_the_lowest_empty_state_percent": {"S 3p": 14, "the rest": 86}}, "structure": {"cell": {"a": 4.42, "c": 14.302}, "sites": [["Fr", "2a", 0, 0, 0], ["Na", "2c", 0, 0.5, 0.25], ["Cd", "2d", 0, 0.5, 0.75], ["S", "4e", 0, 0, 0.3506]], "relaxed_in": "r²SCAN+rVV10", "starting_structure": "a guess, made by putting other elements into another crystal's structure, with its cell estimated from like compounds, by learned potentials and a fit to DFT's volumes"}, "ground_state": {"method": "r²SCAN+rVV10", "program": "our DFT code", "energy_above_hull_meV_per_atom": 0, "magnetic_order": "none"}, "notes_on_the_results": {"notes": ["The rest of the states lies in shells that aren't named, such as most elements' outer s, or in no orbital, as between the atoms. At the conduction-band bottom it is so large that the named shells are a poor description. Most metals' empty p shells aren't projected on, so their neighbours' counts and shares take in part of that weight."]}, "run_times": {"this_property": ["Our DFT code, r²SCAN+rVV10 single point with density of states (5 atoms, 6×6×6 k-mesh, 13×13×13 k-mesh for the density of states): 7 s on 16 vCPUs (AMD EPYC)."]}}